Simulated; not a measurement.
{"formula": "TlCl", "space_group": "Cmcm", "property": "band gap under pressure", "method": {"name": "r²SCAN+rVV10, from cells of slightly less and more volume with the shape and atoms relaxed, at 0 K", "program": "dft", "known_error": "In our tests of r²SCAN on nine mostly stiff crystals without moments, the gap's dE/d ln V was on average 1.0 eV from the measured one and its dE/dP 7 meV per GPa, though a soft crystal's error per GPa can be many times that."}, "notes": ["Its molecules, chains or layers are only weakly bound to one another, so the modulus, and any slope per GPa, is rough.", "The slopes leave out spin–orbit coupling, which can change them.", "The remaining notes are on the crystal's structure and ground state.", "A real form can lie above another if it is made at high pressure or temperature. DFT can also misrank two forms, as r²SCAN puts rutile above anatase, and hcp Co above bcc.", "Without spin–orbit coupling, the gap in r²SCAN+rVV10 of a halide of Tl or Pb is typically about 10% too narrow.", "With spin–orbit coupling a gap in r²SCAN+rVV10 is usually too narrow, so it needn't be nearer the real one than the gap without."], "structure": {"cell": {"a": 4.131, "b": 11.875, "c": 4.788}, "sites": [["Tl", "4c", 0, 0.1107, 0.25], ["Cl", "4c", 0, 0.3606, 0.25]], "relaxed_in": "r²SCAN+rVV10", "starting_structure": "a calculated one from the Materials Project"}, "values": {"gap_slope_with_pressure_meV_per_GPa": -159, "gap_slope_with_log_volume_eV": 3.77, "least_direct_gap_slope_with_log_volume_eV": 2.32, "hydrostatic_bulk_modulus_GPa": 23.7}, "measured": ["Measured on TlCl (Pm-3m): bulk modulus 23.6 GPa.", "Measured on TlCl (cubic, Pm-3m): bulk modulus 23.56 GPa.", "Measured on TlCl (CsCl type, Pm-3m): bulk modulus 24.04 GPa (single crystal, 300 K, adiabatic, ultrasonic pulse)."], "ground_state": {"method": "r²SCAN+rVV10", "program": "dft", "energy_above_hull_meV_per_atom": 14, "band_gap_eV": 2.58, "band_gap_with_spin_orbit_eV": 2.34, "magnetic_order": "none"}, "notes_on_the_results": {"notes": ["With 2% less and more volume (steps of 0.02 in ln V), and the shape and atoms relaxed, the pressure changes by +0.50 and −0.45 GPa, which is a bulk modulus of 23.7 GPa. Each 1% of volume changes a by 0.56%, b by 0.44% and c by −0.01%.", "The r²SCAN+rVV10 gap changes by −76 meV when squeezed and by +75 meV when stretched, so dE/d ln V is 3.77 eV and dE/dP is −159.0 meV per GPa.", "The least direct gap changes by −47 meV when squeezed and by +46 meV when stretched, so its dE/d ln V is 2.32 eV and its dE/dP is −97.9 meV per GPa.", "The remaining notes are on the crystal's structure and ground state.", "The crystal lies 14 meV per atom above another structure of this formula, a measured one (COD 9008794) in space group Pm-3m."]}, "run_times": {"this_property": ["r²SCAN+rVV10 relaxation in a fixed cell, 6 runs (4 atoms, 320 k-points): from 12 s (1 step) to 18 s (3 steps) on 4 vCPUs (AMD EPYC), summing to 84 s.", "r²SCAN+rVV10 single point with band energies, 3 runs (4 atoms, 72 k-points): from 8 s (bands at 52 k-points) to 11 s (bands at 67 k-points) on 4 vCPUs (AMD EPYC), summing to 27 s.", "Together these used 7.4 vCPU-minutes."]}}